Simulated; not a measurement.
{"formula": "La3NSe3", "space_group": "C2/m", "property": "Bader charges", "method": {"name": "r²SCAN+rVV10, with Bader's analysis of the density", "program": "our DFT code", "known_error": "In our tests on over 100 crystals, our DFT code's and VASP's mean charges of an element differed by 0.01 e in the median, and by about 0.3 e at most, in perchlorates, where our DFT code's match a calculation with all the electrons."}, "notes": ["Sites are numbered by element in the order of the structure's list, and are given only where an element's atoms differ by 0.05 e or more.", "A Bader charge is not an oxidation state: in a salt it's usually smaller, and in an alloy it also counts how the atoms share the space.", "Our own script averages the atoms' charges, and gives any maximum of the density on a bond between two like atoms of a non-metal or metalloid to those atoms.", "The remaining notes are on the crystal's structure and ground state.", "The gap in r²SCAN+rVV10 is typically 20 to 30% too narrow, by our tests."], "caution": "The crystal's structure or ground state is in some doubt; see the notes after the results.", "values": {"mean_charges_e": {"La": 1.86, "N": -1.69, "Se": -1.3}, "charges_of_unlike_sites_e": {"Se1": -1.33, "Se2": -1.31, "Se3": -1.25}, "mean_basin_volumes_Å3": {"La": 22.3, "N": 16.2, "Se": 35.8}}, "structure": {"cell": {"a": 8.325, "b": 12.501, "c": 7.45, "beta": 100.78}, "sites": [["La", "4i", 0.1043, 0, 0.3189], ["La", "8j", 0.1936, 0.3507, 0.2241], ["N", "4i", 0.179, 0, 0.6478], ["Se", "4g", 0, 0.1651, 0], ["Se", "4h", 0, 0.2426, 0.5], ["Se", "4i", 0.3933, 0, 0.1544]], "relaxed_in": "r²SCAN+rVV10", "starting_structure": "a calculated one from the Alexandria database"}, "ground_state": {"method": "r²SCAN+rVV10", "program": "our DFT code", "energy_above_hull_meV_per_atom": 65, "magnetic_order": "none"}, "notes_on_the_results": {"notes": ["The remaining notes are on the crystal's structure and ground state.", "The crystal lies 65 meV per atom above another structure of this formula, one built by analogy with a form of Pr₃NSe₃, in space group Pnma."]}, "run_times": {"this_property": ["Our DFT code, r²SCAN+rVV10 single point with Bader charges (14 atoms, 5×5×5 k-mesh): 18 s on 16 vCPUs (AMD EPYC)."]}}